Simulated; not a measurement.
{"formula": "PbCu3V2O8Cl2", "space_group": "Ibam", "property": "lattice thermal conductivity", "of": {"temperature_K": 300}, "method": {"name": "the phonons' Boltzmann equation with three-phonon, four-phonon and isotope scattering but none by spins, and wave-like tunnelling between branches, on forces from r²SCAN", "program": "The DFT code, phono3py 4.13 and FourPhonon 1.3, with our own scripts for the force constants", "known_error": "In our test of r²SCAN near 300 K on 44 crystals that are bonded in three dimensions, it lay typically 13% above single crystals' measured values and 50% above polycrystals', and one in ten was off by a factor of 2. None of those was a metal or a magnet, or held hydrogen."}, "notes": ["The conductivity is a mean over directions, for the perfect lattice as it is at 0 K, whether or not that survives to this temperature.", "The force constants were fitted to the forces in 22 randomly displaced supercells, with Born charges found by perturbation theory with PBEsol+U, on the crystal as relaxed in that, with a U of 7 eV on Cu and 2.4 eV on V.", "The forces are those of the antiferromagnetic state that was calculated, at 0 K. Heat that the spins carry is left out, and so is their scattering of phonons. That scattering would lower the lattice's part, above all where the spins are disordered. In our test at 300 K, MnF₂, MnO and MnTe, and NiO and Fe₂O₃ with a U, came out at 0.7 to 1.4 times their measured conductivities, but Cr₂O₃ at 3.4 times.", "The strongest bonds set the cubic forces' share, which says little of a loosely held atom.", "The carriers' medians are weighted by the heat that each mode carries, and that of the free path needn't be the product of the other two. These medians follow whichever modes still carry the heat, so more scattering can raise them.", "Branches are counted from the lowest at each wavevector.", "The phonons' mesh has 150 wavevectors, and a listed mode's share of the heat is that of all its equivalent wavevectors together. The modes nearest Γ also stand for the longer waves that the mesh misses, so their shares, and those of the lowest frequencies, depend on the mesh. The four-phonon rates are sampled at random, so the lifetime and share of a mode that is scattered mostly that way can be far off.", "Tunnelling between branches is in the conductivity, and is left out of the shares of the heat and of the medians.", "An element's sites are numbered in the order in which the structure lists them.", "The heat capacity and the diffusivity too are the vibrations' alone.", "Wavevectors q are in the reciprocal axes of the conventional cell.", "The vibrations are calculated without spin–orbit coupling, which can shift them with such heavy atoms.", "The remaining notes are on the crystal's structure and ground state.", "r²SCAN can choose the wrong magnetic order, or give one to a crystal that really has none."], "caution": "The crystal's structure or ground state is in some doubt; see the notes after the results.", "structure": {"cell": {"a": 8.927, "b": 11.133, "c": 9.29}, "sites": [["Pb", "4a", 0, 0, 0.25], ["Cu", "4d", 0.5, 0, 0], ["Cu", "8j", 0.2495, 0.3294, 0], ["V", "8g", 0, 0.2955, 0.25], ["O", "16k", 0.098, 0.3897, 0.1343], ["O", "16k", 0.1145, 0.2023, 0.3433], ["Cl", "8j", 0.1875, 0.0842, 0]], "relaxed_in": "r²SCAN", "starting_structure": "a measured one from the Crystallography Open Database"}, "values": {"conductivity_W_per_m_K": 1.5, "conductivity_by_axis_W_per_m_K": {"a": 1.6, "b": 1.1, "c": 1.8}, "isotopically_pure_conductivity_W_per_m_K": 1.5, "conductivity_in_100_nm_grains_W_per_m_K": 1.4, "conductivity_by_axis_within_one_100_nm_grain_W_per_m_K": {"a": 1.4, "b": 1.0, "c": 1.7}, "frequency_below_which_heat_is_carried_in_100_nm_grains_cm-1": {"50%": 72, "90%": 302}, "percent_of_heat_by_the_lowest_three_branches_in_100_nm_grains": 31, "lattice_thermal_diffusivity_mm2_per_s": 0.66, "isochoric_heat_capacity_MJ_per_m3_K": 2.27, "heat_carriers": {"median_free_path_nm": 4.5, "median_speed_km_per_s": 1.7, "median_lifetime_ps": 2.9, "percent_of_heat_capacity_that_carries_half_the_heat": 2.2}, "frequency_below_which_heat_is_carried_cm-1": {"50%": 60, "90%": 292}, "percent_of_heat_by_frequency_cm-1": {"0 to 50": 44, "50 to 100": 17, "100 to 150": 8, "150 to 200": 11, "200 to 250": 4, "250 to 300": 6, "300 to 350": 4, "350 to 400": 2, "over 400": 4}, "percent_of_heat_by_branch": {"1": 17, "2": 16, "3": 5, "4": 5, "5": 5, "6": 3, "7 to 96": 49}, "modes_that_carry_the_most_heat": [{"branch": 1, "at": "q = (1/5, 0, 1/5)", "equivalent_wavevectors": 4, "frequency_cm-1": 24, "speed_km_per_s": 1.9, "lifetime_ps": 30, "percent_of_heat": 3.5}, {"branch": 2, "at": "q = (0, 1/3, 0)", "equivalent_wavevectors": 2, "frequency_cm-1": 24, "speed_km_per_s": 2.2, "lifetime_ps": 25, "percent_of_heat": 3.2}, {"branch": 1, "at": "q = (1/5, 0, 0)", "equivalent_wavevectors": 2, "frequency_cm-1": 19, "speed_km_per_s": 2.5, "lifetime_ps": 27, "percent_of_heat": 3.1}, {"branch": 2, "at": "q = (0, 0, 1/5)", "equivalent_wavevectors": 2, "frequency_cm-1": 23, "speed_km_per_s": 2.8, "lifetime_ps": 23, "percent_of_heat": 3.0}, {"branch": 1, "at": "q = (0, 0, 1/5)", "equivalent_wavevectors": 2, "frequency_cm-1": 17, "speed_km_per_s": 2.3, "lifetime_ps": 29, "percent_of_heat": 2.8}, {"branch": 2, "at": "q = (1/5, 0, 1/5)", "equivalent_wavevectors": 4, "frequency_cm-1": 25, "speed_km_per_s": 2.3, "lifetime_ps": 16, "percent_of_heat": 2.7}, {"branch": 3, "at": "q = (0, 0, 1/5)", "equivalent_wavevectors": 2, "frequency_cm-1": 36, "speed_km_per_s": 3.7, "lifetime_ps": 10, "percent_of_heat": 2.5}, {"branch": 5, "at": "q = (0, 1/3, 0)", "equivalent_wavevectors": 2, "frequency_cm-1": 47, "speed_km_per_s": 4.1, "lifetime_ps": 5.0, "percent_of_heat": 2.3}], "heat_capacity_weighted_anharmonic_linewidth_percent_of_frequency": 3.4, "cubic_forces_at_classical_thermal_displacements_percent_of_harmonic": 16, "four_phonon_percent_of_heat_carrying_phonons_scattering": 17, "tunnelling_percent_of_conductivity": 32}, "ground_state": {"method": "r²SCAN", "program": "dft", "energy_above_hull_meV_per_atom": 0, "magnetic_order": "antiferromagnetic"}, "notes_on_the_results": {"notes": ["The conductivity would be 16% higher without four-phonon scattering, and unchanged in the relaxation-time approximation.", "Our own correction for the longest sound waves, which phono3py's mesh samples poorly, gives 9% of the conductivity.", "The grains' walls are taken to scatter every phonon. The conductivity in grains includes 0.48 W/(m K) of tunnelling, which was calculated again with the walls' scattering added to the modes' widths. The values by axis within one grain include tunnelling.", "Tunnelling isn't calculated again for the mean values without four-phonon scattering and with one isotope of each element, but is held at 0.48 W/(m K).", "By the fitted force constants, the lowest optical mode at Γ is 37 cm⁻¹, with 36% of its kinetic energy on Pb, 36% on Cu (19% on Cu2 and 18% on Cu1) and 12% on O; and the lowest mode of the waves that double the cell, at q = (1/2, 1/2, 0), is 36 cm⁻¹, moving the atoms mostly along a, with 72% of its kinetic energy on Pb, 12% on Cl and 10% on Cu (10% on Cu2). Under 40 cm⁻¹ the fit can be off by tens of cm⁻¹, and can hide a weak instability. A mode can be low because its atoms are heavy, so these shares needn't show which atom is held most loosely.", "A separate calculation of its harmonic spectrum, by frozen waves, found no imaginary mode at its own wavevectors.", "The remaining notes are on the crystal's structure and ground state.", "Learned potentials relaxed some other structures of this formula and put them higher, and DFT didn't calculate them, so one may still be lower.", "Without a U, the gap in r²SCAN of a compound with moments on an open d shell can be several times too narrow."]}, "run_times": {"this_property": ["Drawing of randomly displaced supercells: 4 s on 4 vCPUs (Intel Xeon).", "r²SCAN single point, 24 runs (spin-polarised): from 1.7 min (256 atoms, 2 k-points) to 5.0 min (256 atoms, 4 k-points) on 16 vCPUs, summing to 76 min.", "r²SCAN single point, 2 runs (320 atoms, 2×2×2 k-mesh, spin-polarised): 7.7 to 9.2 min each on 32 vCPUs (Intel Xeon).", "PBEsol+U single point, 3 runs (64 atoms, spin-polarised): from 24 s (18 k-points) to 38 s (54 k-points) on 16 vCPUs (AMD EPYC), summing to 94 s.", "PBEsol+U search for the lowest filling of the orbitals (64 atoms, 4 k-points, spin-polarised, light settings): 3.7 min on 4 vCPUs (Intel Xeon).", "PBEsol+U relaxation (64 atoms, 18 k-points, spin-polarised, 7 steps): 44 s on 16 vCPUs (AMD EPYC).", "PBEsol+U single point with band energies, 2 runs (64 atoms, 54 k-points, spin-polarised): 35 s (bands at 8 k-points) and 1.9 min (bands at 48 k-points) on 16 vCPUs (AMD EPYC).", "PBEsol+U DFPT permittivity and Born charges with their ground state (64 atoms, 36 k-points, further k-points of its own for the field's response, spin-polarised): 5.7 min on 16 vCPUs (AMD EPYC).", "phono3py and FourPhonon, phonon Boltzmann transport with three-phonon scattering and randomly sampled four-phonon processes, after a fit of force constants to given forces (32 atoms, 150 three-phonon q-points): 7.5 min on 16 vCPUs (AMD EPYC).", "Together these used 34 vCPU-hours."]}}